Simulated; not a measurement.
{"material": "amorphous Ta₂O₅ on GaP", "family": "amorphous insulators on silicon, germanium and other cubic channels", "design": {"channel": "GaP", "host": "Ta", "guest": null, "share": 0.1, "nitrogen": 0}, "what": "one periodic stack of amorphous Ta₂O₅ and GaP(001), with two interfaces", "formula": "Ga48Ta32O92P40", "method": "A stack is periodic, with two abrupt interfaces on GaP(001), and has no native oxide, interlayer, hydrogen or fixed charge. Both of the channel's faces end in Ga. The insulator has just enough extra anions to take the electrons of the faces' cut bonds. The insulator was melted and quenched between the faces by the learned potential PET-MAD, with every mass set to 25 u, under restraints that keep the channel whole, its back bonds free of anions, the anions apart and the film unpolarised. Then r²SCAN relaxed it for up to about eight steps at one k-point, with the channel's inner planes held, and lined up the two sides by the potentials at their atoms. The insulator's edges are medians over 6 cells of the glass alone, which PET-MAD quenched and r²SCAN relaxed. They are from PBE0 with 1/ε∞ of exact exchange, in one snapshot of PET-MAD's zero-point and 300 K vibrations. The channel's edges are HSE06's at r²SCAN's lattice, with the valence edge raised as spin–orbit coupling raises r²SCAN's. The code is our DFT code, but for the channel's lattice and spin–orbit shift and the glass's ε∞, which are VASP's.", "check_against_measurements": {"summary": "This method failed its check, against internal photoemission from one group on 12 channels and photoemission from seven groups on silicon. Between channels, a change in the insulator's conduction edge over the channel's valence edge was 0.68 eV off (root mean square), where 0.5 was allowed and predicting no change gives 0.70. A change of insulator was 0.69 eV off for electrons, against 0.64, and 0.87 for holes, against 0.92. Without silica, both were about twice as far off as predicting no change. Against internal photoemission, the conduction edges of insulators other than silica lay 0.5 eV too low on silicon, on average, and 0.5 eV too high on germanium. Barriers for holes were 0.7 eV too high on average, and Al₂O₃'s and HfO₂'s on silicon 0.9 to 2.3 eV too high. Nine of the alloy channels weren't compared, SiGe among them. The channel's gap, which the barrier for electrons subtracts, is unchecked, as are the density, the permittivity and the bonds.", "properties": {}}, "caveats": ["The potential feels no long-range field, and it sets where the ions near the interface end up, and so the interface's dipole. Melting eight pairs again in r²SCAN moved their mean barriers by up to 0.7 eV, and the standard errors leave that out.", "A stack has a gap if r²SCAN gives it over 0.3 eV at its one k-point. The others are averaged in, and the mean is unsound if they are the majority.", "By our own rule, a cell is partly crystallised if its cations' strongest Bragg peak is over half a perfect crystal's. Glassy ones have 0.15 to 0.4 of it, and some lie between.", "The hybrid's gaps of these glasses can miss those of real films by about 2 eV either way. Silica's is 9.9 eV against a measured 8.9 (Afanas'ev and Stesmans, 2000)."], "this_stack": {"electron_barrier_ev": 0.494, "hole_barrier_ev": 2.948, "r2scan_gap_at_one_k_point_ev": 1.655}, "mean_of_all_stacks": {"electron_barrier_ev": 0.711, "hole_barrier_ev": 2.731, "percent_with_a_gap": 100.0}, "partly_crystallised": false, "strongest_bragg_peak_of_the_cations": 0.239, "mean_atom_of_the_channel_faces": {"bonds_to_insulator_anions": 2.062, "bonds_to_insulator_cations": 0.0, "bonds_along_the_face": 0.0, "share_with_under_four_bonds": 0.0}, "largest_force_left_ev_angstrom": 0.088, "quench_ps": 13.8, "structure_from_learned_potential": {"lattice_angstrom": [[10.9, 0.0, 0.0], [0.0, 10.9, 0.0], [0.0, 0.0, 32.622]], "sites_fractional": [["Ga", 0.9578, 0.9562, 0.4109], ["Ga", 0.2818, 0.3023, 0.4187], ["Ga", 0.958, 0.4866, 0.4251], ["Ga", 0.2551, 0.7847, 0.4144], ["Ga", 0.4726, 0.9815, 0.4188], ["Ga", 0.7527, 0.2735, 0.4311], ["Ga", 0.5026, 0.5111, 0.4206], ["Ga", 0.7248, 0.7203, 0.417], ["P", 0.1216, 0.3934, 0.3805], ["P", 0.3772, 0.136, 0.3783], ["P", 0.1152, 0.8747, 0.3692], ["P", 0.3735, 0.6365, 0.3782], ["P", 0.6245, 0.373, 0.3801], ["P", 0.859, 0.1253, 0.3832], ["P", 0.6174, 0.8722, 0.3786], ["P", 0.8661, 0.6166, 0.375], ["Ga", 0.002, 0.2516, 0.3395], ["Ga", 0.2525, 0.0079, 0.3344], ["Ga", 0.9931, 0.74, 0.3326], ["Ga", 0.2475, 0.5076, 0.3365], ["Ga", 0.5045, 0.2506, 0.3358], ["Ga", 0.7443, 0.0008, 0.3366], ["Ga", 0.4987, 0.75, 0.3343], ["Ga", 0.7453, 0.4918, 0.3347], ["P", 0.125, 0.125, 0.2924], ["P", 0.375, 0.375, 0.2924], ["P", 0.125, 0.625, 0.2924], ["P", 0.375, 0.875, 0.2924], ["P", 0.625, 0.125, 0.2924], ["P", 0.875, 0.375, 0.2924], ["P", 0.625, 0.625, 0.2924], ["P", 0.875, 0.875, 0.2924], ["Ga", 0.0, 0.0, 0.2506], ["Ga", 0.25, 0.25, 0.2506], ["Ga", 0.0, 0.5, 0.2506], ["Ga", 0.25, 0.75, 0.2506], ["Ga", 0.5, 0.0, 0.2506], ["Ga", 0.75, 0.25, 0.2506], ["Ga", 0.5, 0.5, 0.2506], ["Ga", 0.75, 0.75, 0.2506], ["P", 0.125, 0.375, 0.2088], ["P", 0.375, 0.125, 0.2088], ["P", 0.125, 0.875, 0.2088], ["P", 0.375, 0.625, 0.2088], ["P", 0.625, 0.375, 0.2088], ["P", 0.875, 0.125, 0.2088], ["P", 0.625, 0.875, 0.2088], ["P", 0.875, 0.625, 0.2088], ["Ga", 0.0, 0.25, 0.1671], ["Ga", 0.25, 0.0, 0.1671], ["Ga", 0.0, 0.75, 0.1671], ["Ga", 0.25, 0.5, 0.1671], ["Ga", 0.5, 0.25, 0.1671], ["Ga", 0.75, 0.0, 0.1671], ["Ga", 0.5, 0.75, 0.1671], ["Ga", 0.75, 0.5, 0.1671], ["P", 0.125, 0.125, 0.1253], ["P", 0.375, 0.375, 0.1253], ["P", 0.125, 0.625, 0.1253], ["P", 0.375, 0.875, 0.1253], ["P", 0.625, 0.125, 0.1253], ["P", 0.875, 0.375, 0.1253], ["P", 0.625, 0.625, 0.1253], ["P", 0.875, 0.875, 0.1253], ["Ga", 0.9943, 0.003, 0.0842], ["Ga", 0.2539, 0.2475, 0.0856], ["Ga", 0.0011, 0.5018, 0.0839], ["Ga", 0.2505, 0.7491, 0.0832], ["Ga", 0.5034, 0.9937, 0.0845], ["Ga", 0.7544, 0.2484, 0.0841], ["Ga", 0.498, 0.5008, 0.0853], ["Ga", 0.7543, 0.75, 0.0824], ["P", 0.1348, 0.3782, 0.0446], ["P", 0.3751, 0.1187, 0.0452], ["P", 0.1241, 0.8821, 0.045], ["P", 0.3806, 0.6246, 0.0415], ["P", 0.6274, 0.3773, 0.0461], ["P", 0.8752, 0.1294, 0.0389], ["P", 0.6295, 0.878, 0.0416], ["P", 0.8813, 0.6223, 0.04], ["Ga", 0.0226, 0.248, 0.0043], ["Ga", 0.226, 0.0285, 0.0022], ["Ga", 0.9932, 0.7711, 0.0032], ["Ga", 0.2804, 0.4758, 0.0031], ["Ga", 0.5214, 0.232, 0.0104], ["Ga", 0.7431, 0.0057, 0.9971], ["Ga", 0.5245, 0.7342, 0.0012], ["Ga", 0.727, 0.5169, 0.0033], ["O", 0.9942, 0.4794, 0.6685], ["O", 0.9273, 0.2649, 0.8855], ["O", 0.059, 0.9439, 0.4571], ["Ta", 0.6279, 0.8369, 0.7654], ["O", 0.2352, 0.5296, 0.6766], ["Ta", 0.7396, 0.4229, 0.815], ["O", 0.1862, 0.5433, 0.8676], ["O", 0.0543, 0.7292, 0.6801], ["O", 0.6997, 0.1094, 0.8675], ["O", 0.2174, 0.275, 0.9058], ["Ta", 0.2879, 0.1412, 0.6363], ["O", 0.5389, 0.9687, 0.4727], ["O", 0.8736, 0.8774, 0.9835], ["O", 0.3673, 0.0836, 0.9518], ["O", 0.511, 0.2364, 0.9062], ["Ta", 0.6411, 0.4965, 0.6092], ["O", 0.571, 0.9308, 0.721], ["O", 0.9769, 0.2535, 0.5829], ["O", 0.8204, 0.4572, 0.6031], ["O", 0.9868, 0.1895, 0.7397], ["O", 0.613, 0.6521, 0.5859], ["O", 0.4793, 0.8202, 0.6466], ["O", 0.9932, 0.312, 0.9522], ["Ta", 0.4195, 0.9393, 0.6912], ["O", 0.3856, 0.3436, 0.9797], ["O", 0.0221, 0.7569, 0.9436], ["O", 0.9594, 0.5955, 0.4706], ["O", 0.2084, 0.073, 0.5927], ["Ta", 0.8702, 0.734, 0.8338], ["O", 0.1899, 0.178, 0.6824], ["Ta", 0.1861, 0.0591, 0.475], ["O", 0.3938, 0.4001, 0.4441], ["O", 0.3467, 0.126, 0.4933], ["Ta", 0.0914, 0.8883, 0.6628], ["O", 0.6385, 0.2809, 0.814], ["Ta", 0.9766, 0.3954, 0.6168], ["O", 0.0896, 0.1384, 0.854], ["O", 0.3102, 0.3094, 0.6229], ["Ta", 0.1047, 0.9436, 0.5576], ["O", 0.4486, 0.8114, 0.9594], ["O", 0.0967, 0.0306, 0.7899], ["O", 0.2586, 0.9242, 0.5224], ["O", 0.687, 0.2293, 0.485], ["O", 0.4652, 0.8619, 0.5585], ["O", 0.4767, 0.4809, 0.6274], ["Ta", 0.4663, 0.743, 0.5973], ["Ta", 0.4285, 0.9909, 0.5144], ["Ta", 0.9027, 0.8818, 0.9236], ["Ta", 0.0726, 0.5741, 0.7086], ["O", 0.0055, 0.8651, 0.8623], ["Ta", 0.2903, 0.485, 0.6259], ["O", 0.0161, 0.6457, 0.8207], ["O", 0.2519, 0.9951, 0.8816], ["O", 0.1047, 0.4591, 0.7525], ["Ta", 0.1382, 0.9592, 0.8402], ["O", 0.0253, 0.8085, 0.5281], ["O", 0.3199, 0.925, 0.4416], ["Ta", 0.14, 0.6232, 0.9134], ["O", 0.788, 0.3693, 0.7085], ["O", 0.4923, 0.7616, 0.7879], ["O", 0.6278, 0.6249, 0.9802], ["Ta", 0.0286, 0.2259, 0.8009], ["O", 0.8801, 0.3519, 0.7976], ["O", 0.3383, 0.0376, 0.7344], ["Ta", 0.1408, 0.5296, 0.8053], ["O", 0.8774, 0.3635, 0.4488], ["O", 0.4992, 0.9635, 0.8983], ["O", 0.1689, 0.7187, 0.4573], ["Ta", 0.7175, 0.1257, 0.8045], ["Ta", 0.8941, 0.1235, 0.6128], ["Ta", 0.7472, 0.5483, 0.7186], ["O", 0.8082, 0.7822, 0.8877], ["O", 0.7716, 0.6, 0.829], ["Ta", 0.312, 0.7385, 0.7732], ["O", 0.9926, 0.0305, 0.9223], ["O", 0.7701, 0.132, 0.6581], ["O", 0.4428, 0.0849, 0.6556], ["O", 0.1559, 0.6798, 0.7546], ["O", 0.884, 0.1164, 0.8139], ["Ta", 0.8417, 0.2118, 0.7044], ["O", 0.1369, 0.1516, 0.9758], ["O", 0.8707, 0.8207, 0.4399], ["O", 0.6174, 0.1322, 0.9761], ["O", 0.1669, 0.1989, 0.4453], ["O", 0.7961, 0.8245, 0.7934], ["O", 0.1246, 0.8478, 0.6059], ["O", 0.3111, 0.5809, 0.8], ["O", 0.6848, 0.5427, 0.6636], ["O", 0.0952, 0.092, 0.5212], ["O", 0.6828, 0.7081, 0.7298], ["Ta", 0.1762, 0.0984, 0.7349], ["O", 0.5175, 0.1066, 0.5488], ["Ta", 0.3617, 0.2398, 0.9331], ["O", 0.3266, 0.6434, 0.5975], ["O", 0.9575, 0.2554, 0.6552], ["Ta", 0.8702, 0.4106, 0.9147], ["O", 0.2074, 0.5418, 0.9572], ["O", 0.9697, 0.004, 0.6522], ["O", 0.906, 0.5929, 0.7324], ["O", 0.7392, 0.144, 0.7463], ["O", 0.7794, 0.4171, 0.9619], ["Ta", 0.0118, 0.7558, 0.4736], ["Ta", 0.3408, 0.8908, 0.9242], ["O", 0.6166, 0.6194, 0.4438], ["O", 0.1889, 0.2262, 0.7752], ["O", 0.7452, 0.4197, 0.8754], ["Ta", 0.6434, 0.2199, 0.5395], ["O", 0.2479, 0.8471, 0.8126], ["O", 0.2593, 0.951, 0.6609], ["O", 0.6236, 0.9827, 0.8005], ["O", 0.9478, 0.0011, 0.576], ["O", 0.2559, 0.7523, 0.9028], ["O", 0.2213, 0.9086, 0.9637], ["O", 0.3548, 0.7943, 0.7202], ["O", 0.0985, 0.9506, 0.7186], ["O", 0.6135, 0.3697, 0.5669], ["Ta", 0.0605, 0.1874, 0.9117], ["O", 0.7474, 0.9839, 0.9375], ["Ta", 0.6096, 0.0803, 0.9127], ["O", 0.1312, 0.4673, 0.6008], ["O", 0.0909, 0.3748, 0.8263], ["O", 0.7557, 0.1534, 0.5744], ["O", 0.6664, 0.4894, 0.7661], ["O", 0.9707, 0.5474, 0.9097]]}, "structure_after_r2scan": {"lattice_angstrom": [[10.9, 0.0, 0.0], [0.0, 10.9, 0.0], [0.0, 0.0, 32.622]], "sites_fractional": [["Ga", 0.9605, 0.9534, 0.4092], ["Ga", 0.2842, 0.298, 0.4158], ["Ga", 0.9623, 0.4864, 0.4223], ["Ga", 0.2519, 0.7807, 0.4089], ["Ga", 0.4725, 0.9768, 0.4178], ["Ga", 0.7581, 0.2686, 0.4279], ["Ga", 0.5036, 0.5096, 0.418], ["Ga", 0.7273, 0.7194, 0.4147], ["P", 0.1231, 0.3926, 0.3793], ["P", 0.3825, 0.1352, 0.377], ["P", 0.1138, 0.8763, 0.3657], ["P", 0.3746, 0.6346, 0.376], ["P", 0.6273, 0.3718, 0.3788], ["P", 0.8621, 0.1228, 0.3818], ["P", 0.6189, 0.8722, 0.3775], ["P", 0.8679, 0.616, 0.3732], ["Ga", 0.0023, 0.2515, 0.3389], ["Ga", 0.2547, 0.0095, 0.3338], ["Ga", 0.9921, 0.7397, 0.3313], ["Ga", 0.2483, 0.5058, 0.3353], ["Ga", 0.5063, 0.252, 0.3347], ["Ga", 0.7455, 0.0005, 0.3358], ["Ga", 0.4997, 0.7502, 0.3334], ["Ga", 0.7452, 0.4915, 0.3338], ["P", 0.125, 0.125, 0.2924], ["P", 0.375, 0.375, 0.2924], ["P", 0.125, 0.625, 0.2924], ["P", 0.375, 0.875, 0.2924], ["P", 0.625, 0.125, 0.2924], ["P", 0.875, 0.375, 0.2924], ["P", 0.625, 0.625, 0.2924], ["P", 0.875, 0.875, 0.2924], ["Ga", 0.0, 0.0, 0.2506], ["Ga", 0.25, 0.25, 0.2506], ["Ga", 0.0, 0.5, 0.2506], ["Ga", 0.25, 0.75, 0.2506], ["Ga", 0.5, 0.0, 0.2506], ["Ga", 0.75, 0.25, 0.2506], ["Ga", 0.5, 0.5, 0.2506], ["Ga", 0.75, 0.75, 0.2506], ["P", 0.125, 0.375, 0.2088], ["P", 0.375, 0.125, 0.2088], ["P", 0.125, 0.875, 0.2088], ["P", 0.375, 0.625, 0.2088], ["P", 0.625, 0.375, 0.2088], ["P", 0.875, 0.125, 0.2088], ["P", 0.625, 0.875, 0.2088], ["P", 0.875, 0.625, 0.2088], ["Ga", 0.0, 0.25, 0.1671], ["Ga", 0.25, 0.0, 0.1671], ["Ga", 0.0, 0.75, 0.1671], ["Ga", 0.25, 0.5, 0.1671], ["Ga", 0.5, 0.25, 0.1671], ["Ga", 0.75, 0.0, 0.1671], ["Ga", 0.5, 0.75, 0.1671], ["Ga", 0.75, 0.5, 0.1671], ["P", 0.125, 0.125, 0.1253], ["P", 0.375, 0.375, 0.1253], ["P", 0.125, 0.625, 0.1253], ["P", 0.375, 0.875, 0.1253], ["P", 0.625, 0.125, 0.1253], ["P", 0.875, 0.375, 0.1253], ["P", 0.625, 0.625, 0.1253], ["P", 0.875, 0.875, 0.1253], ["Ga", 0.9949, 0.002, 0.084], ["Ga", 0.2543, 0.2466, 0.0851], ["Ga", 0.0027, 0.4995, 0.0838], ["Ga", 0.2518, 0.7479, 0.0831], ["Ga", 0.502, 0.9947, 0.0842], ["Ga", 0.754, 0.2485, 0.0839], ["Ga", 0.4989, 0.5, 0.0847], ["Ga", 0.7544, 0.7498, 0.0826], ["P", 0.1347, 0.3747, 0.0426], ["P", 0.3745, 0.1181, 0.043], ["P", 0.1248, 0.8798, 0.0439], ["P", 0.3813, 0.623, 0.0398], ["P", 0.6285, 0.3769, 0.0444], ["P", 0.8739, 0.1271, 0.0379], ["P", 0.6282, 0.8771, 0.0409], ["P", 0.8808, 0.6192, 0.0398], ["Ga", 0.0218, 0.2425, 0.0026], ["Ga", 0.2251, 0.0239, 0.0008], ["Ga", 0.9935, 0.7656, 0.0032], ["Ga", 0.2827, 0.4713, 0.0015], ["Ga", 0.5214, 0.2327, 0.008], ["Ga", 0.7405, 0.0042, 0.9959], ["Ga", 0.5288, 0.7305, 0.9999], ["Ga", 0.7285, 0.5163, 0.0011], ["O", 0.0209, 0.4641, 0.6657], ["O", 0.9412, 0.2624, 0.8815], ["O", 0.0648, 0.9371, 0.4544], ["Ta", 0.6464, 0.8242, 0.7626], ["O", 0.2556, 0.5214, 0.6728], ["Ta", 0.753, 0.4114, 0.8127], ["O", 0.1915, 0.5424, 0.8662], ["O", 0.0703, 0.7172, 0.6737], ["O", 0.7061, 0.1038, 0.8653], ["O", 0.2191, 0.2649, 0.9021], ["Ta", 0.3112, 0.1301, 0.6331], ["O", 0.5365, 0.95, 0.4717], ["O", 0.8724, 0.8713, 0.9832], ["O", 0.3719, 0.082, 0.9481], ["O", 0.5111, 0.2316, 0.9006], ["Ta", 0.6638, 0.4928, 0.606], ["O", 0.5928, 0.9205, 0.7179], ["O", 0.0008, 0.2395, 0.5812], ["O", 0.8441, 0.45, 0.5991], ["O", 0.9982, 0.1755, 0.7363], ["O", 0.6371, 0.6467, 0.582], ["O", 0.4972, 0.8096, 0.6442], ["O", 0.9902, 0.3016, 0.9496], ["Ta", 0.4408, 0.9294, 0.6886], ["O", 0.3897, 0.34, 0.9765], ["O", 0.0243, 0.7511, 0.9427], ["O", 0.9571, 0.5937, 0.4679], ["O", 0.2429, 0.0622, 0.5871], ["Ta", 0.8866, 0.7229, 0.8315], ["O", 0.2054, 0.1671, 0.6778], ["Ta", 0.199, 0.0495, 0.4705], ["O", 0.3936, 0.399, 0.4405], ["O", 0.3592, 0.1146, 0.4883], ["Ta", 0.1121, 0.8783, 0.6601], ["O", 0.6481, 0.2724, 0.8094], ["Ta", 0.9969, 0.3845, 0.6142], ["O", 0.0967, 0.1228, 0.8515], ["O", 0.3362, 0.2997, 0.6206], ["Ta", 0.1231, 0.9352, 0.5547], ["O", 0.4585, 0.8117, 0.9575], ["O", 0.1127, 0.0235, 0.7861], ["O", 0.2753, 0.9131, 0.5183], ["O", 0.6964, 0.2233, 0.482], ["O", 0.4797, 0.8527, 0.5576], ["O", 0.4991, 0.4792, 0.6234], ["Ta", 0.4858, 0.7305, 0.5951], ["Ta", 0.44, 0.9872, 0.5157], ["Ta", 0.9005, 0.8755, 0.9244], ["Ta", 0.0938, 0.5672, 0.7054], ["O", 0.0293, 0.8405, 0.8549], ["Ta", 0.3098, 0.4755, 0.6223], ["O", 0.0262, 0.6298, 0.8124], ["O", 0.2667, 0.9838, 0.8773], ["O", 0.1246, 0.4565, 0.7504], ["Ta", 0.1532, 0.9474, 0.8365], ["O", 0.0435, 0.8029, 0.5254], ["O", 0.3144, 0.9235, 0.434], ["Ta", 0.1438, 0.6222, 0.9126], ["O", 0.803, 0.3601, 0.7045], ["O", 0.5118, 0.7454, 0.7836], ["O", 0.6337, 0.6265, 0.9766], ["Ta", 0.0423, 0.2094, 0.7991], ["O", 0.8938, 0.3384, 0.7957], ["O", 0.3559, 0.0328, 0.7305], ["Ta", 0.154, 0.5138, 0.8053], ["O", 0.8853, 0.3576, 0.4433], ["O", 0.5064, 0.959, 0.895], ["O", 0.1648, 0.7078, 0.4501], ["Ta", 0.7282, 0.1163, 0.8027], ["Ta", 0.9101, 0.1133, 0.6105], ["Ta", 0.7663, 0.539, 0.7157], ["O", 0.8199, 0.7821, 0.8839], ["O", 0.7871, 0.5884, 0.827], ["Ta", 0.3287, 0.7282, 0.7698], ["O", 0.9922, 0.0181, 0.9163], ["O", 0.7864, 0.116, 0.6559], ["O", 0.4654, 0.0739, 0.6522], ["O", 0.1796, 0.681, 0.7455], ["O", 0.895, 0.0993, 0.8093], ["Ta", 0.8535, 0.2003, 0.7023], ["O", 0.1321, 0.1432, 0.9722], ["O", 0.8743, 0.8185, 0.4371], ["O", 0.6181, 0.135, 0.9726], ["O", 0.1724, 0.1882, 0.4412], ["O", 0.8137, 0.8116, 0.7905], ["O", 0.1465, 0.8412, 0.603], ["O", 0.3207, 0.5702, 0.7965], ["O", 0.7073, 0.5382, 0.6603], ["O", 0.1111, 0.0801, 0.5179], ["O", 0.7031, 0.6998, 0.7257], ["Ta", 0.1929, 0.0906, 0.7311], ["O", 0.5302, 0.11, 0.5469], ["Ta", 0.3658, 0.2376, 0.9296], ["O", 0.3448, 0.6318, 0.5931], ["O", 0.9683, 0.2453, 0.6525], ["Ta", 0.877, 0.4063, 0.9124], ["O", 0.2073, 0.5333, 0.955], ["O", 0.9906, 0.9922, 0.6487], ["O", 0.9257, 0.5849, 0.7271], ["O", 0.7483, 0.1382, 0.744], ["O", 0.7846, 0.4207, 0.9588], ["Ta", 0.0152, 0.7518, 0.471], ["Ta", 0.3486, 0.8875, 0.923], ["O", 0.6178, 0.6182, 0.4398], ["O", 0.199, 0.2196, 0.771], ["O", 0.7526, 0.406, 0.8725], ["Ta", 0.6617, 0.2164, 0.5371], ["O", 0.2658, 0.8413, 0.8071], ["O", 0.2805, 0.942, 0.6575], ["O", 0.6383, 0.9718, 0.797], ["O", 0.967, 0.9921, 0.5735], ["O", 0.2647, 0.7453, 0.9028], ["O", 0.2255, 0.9081, 0.9608], ["O", 0.3776, 0.787, 0.717], ["O", 0.1184, 0.9406, 0.7157], ["O", 0.6347, 0.3678, 0.5631], ["Ta", 0.0647, 0.1784, 0.9102], ["O", 0.7474, 0.9789, 0.9364], ["Ta", 0.6117, 0.0786, 0.9104], ["O", 0.1525, 0.4538, 0.597], ["O", 0.1077, 0.3585, 0.8245], ["O", 0.7759, 0.1453, 0.5709], ["O", 0.6853, 0.4807, 0.7631], ["O", 0.9735, 0.5445, 0.9037]]}, "definitions": "The barrier for holes is the channel's valence edge less the insulator's, and that for electrons is the insulator's conduction edge less the channel's. By our own rule, the glass's valence edge passes over one filled level for every 20 anions, which in oxides usually puts it 0.2 to 0.7 eV under the highest, and with nitrogen can put it further. Its conduction edge passes over up to as many empty levels that are spread over fewer than ten atoms.", "run_times": ["r²SCAN and HSE06 on the channel's crystal in our DFT code (8 atoms): 15 s on 16 vCPUs (AMD EPYC).", "melt, quench and vibrations of the glass with PET-MAD, 6 runs (98 atoms): 900 to 1,981 s each on 4 vCPUs (AMD EPYC, Intel Xeon).", "r²SCAN relaxation of the glass in our DFT code, 6 runs (98 atoms): 135 to 507 s each on 16 vCPUs (AMD EPYC, Intel Xeon).", "levels of the glass in our DFT code, once with HSE06 and twice with dielectric-dependent PBE0, 6 runs (98 atoms): 205 to 414 s each on 16 vCPUs (AMD EPYC).", "melt and quench of the insulator on the channel with PET-MAD, 10 runs (212 atoms): 488 to 17,994 s each on 16 vCPUs (AMD EPYC, Intel Xeon).", "r²SCAN relaxation of the stack in our DFT code, 10 runs (212 atoms): 161 to 490 s each on 16 vCPUs (AMD EPYC, Intel Xeon)."]}